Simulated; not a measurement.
{"formula": "Na2Al2SeS3", "space_group": "C2", "property": "band gap", "method": {"name": "HSE06, without phonons or spin–orbit coupling, but for the values that name the coupling", "program": "dft", "known_error": "In our tests on crystals other than halides to which it gave 4 to 6 eV, HSE06 missed 14 measured band gaps by 0.4 eV on average, nearly always too narrow, and 28 edges of absorption by as much, either way."}, "notes": ["Coordinates of k are in the reciprocal axes of the conventional cell."], "structure": {"cell": {"a": 11.115, "b": 6.315, "c": 6.401, "beta": 123.63}, "sites": [["Na", "4c", 0.1364, 0, 0.8782], ["Al", "4c", 0.1281, 0.4823, 0.3838], ["Se", "2a", 0, 0.6776, 0], ["S", "2b", 0, 0.3, 0.5], ["S", "4c", 0.2498, 0.7333, 0.6801]], "relaxed_in": "r²SCAN", "starting_structure": "a calculated one from the Open Quantum Materials Database"}, "values": {"band_gap_eV": 4.41, "gap_type": "indirect", "valence_top_at": "zone-boundary point k = (1, 0, −0.5)", "conduction_bottom_at": "Γ", "least_direct_gap_eV": 4.44, "least_direct_gap_at": "Γ", "band_gap_with_spin_orbit_eV": 4.4}, "ground_state": {"method": "r²SCAN", "program": "dft", "energy_above_hull_meV_per_atom": 3, "band_gap_eV": 4.02, "magnetic_order": "none"}, "notes_on_the_results": {"notes": ["The gap with spin–orbit coupling is HSE06's, less the 0.01 eV that the coupling takes from the gap in r²SCAN on this structure."]}, "run_times": {"this_property": ["HSE06 single point with band energies (8 atoms, 3×3×3 k-mesh, bands at 6 k-points): 11 s on 16 vCPUs (AMD EPYC).", "r²SCAN+SOC single point with band energies (8 atoms, 48 k-points, with a search for the band edges over many further k-points): 31 s on 16 vCPUs (Intel Xeon).", "Together these used 11 vCPU-minutes.", "Of these, the runs added for a study of the band edges with spin–orbit coupling (methods run: r²SCAN+SOC) used 8.3 vCPU-minutes.", "A calculation may also rest on runs that weren't added for it."]}}